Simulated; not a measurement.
{"formula": "Tl2TiBr2F4", "space_group": "I4/mmm", "property": "band gap", "method": {"name": "HSE06, without phonons or spin–orbit coupling, but for the values that name the coupling", "program": "dft", "known_error": "We have no test on such crystals, and in our tests on other compounds of early transition metals HSE06 was usually wider than the measured gap, mostly an edge of absorption, by 0.4 to 1.0 eV."}, "notes": ["The change that spin–orbit coupling makes to the gap is from HSE06 made self-consistent with it.", "In our tests on five halides of Tl or Pb, HSE06's gap with the coupling was 0.4 to 1.0 eV narrower than the measured one.", "Coordinates of k are in the reciprocal axes of the conventional cell."], "structure": {"cell": {"a": 6.704, "c": 8.919}, "sites": [["Tl", "4d", 0, 0.5, 0.25], ["Ti", "2a", 0, 0, 0], ["Br", "4e", 0, 0, 0.2881], ["F", "8h", 0.1949, 0.1949, 0]], "relaxed_in": "r²SCAN", "starting_structure": "a calculated one from the Alexandria database"}, "values": {"band_gap_eV": 3.27, "gap_type": "indirect", "valence_top_at": "zone-boundary point k = (0.5, 0.5, 0)", "conduction_bottom_at": "Γ", "least_direct_gap_eV": 3.35, "least_direct_gap_at": "zone-boundary point k = (0.5, 0.5, 0)", "band_gap_with_spin_orbit_eV": 3.25, "least_direct_gap_with_spin_orbit_eV": 3.33}, "ground_state": {"method": "r²SCAN", "program": "dft", "energy_above_hull_meV_per_atom": 59, "band_gap_eV": 2.4, "band_gap_with_spin_orbit_eV": 2.38, "magnetic_order": "none"}, "run_times": {"this_property": ["HSE06 single point with band energies (9 atoms, 75 k-points, bands at 4 k-points): 32 s on 16 vCPUs (Intel Xeon).", "HSE06 single point (9 atoms, 16 k-points): 7 s on 16 vCPUs (Intel Xeon).", "HSE06+SOC single point (9 atoms, 16 k-points): 27 s on 16 vCPUs (Intel Xeon).", "Together these used 18 vCPU-minutes."]}}